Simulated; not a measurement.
{"formula": "CdGa4As4S", "space_group": "R3m", "property": "surface energy and band edges", "of": {"face": "(1 0 -1 1)", "terminations": ["S, with Ga at 0.16 Å beneath it as cut", "Ga, with As at 0.17 Å and Cd at 0.69 Å beneath it as cut"]}, "method": {"name": "r²SCAN on a slab", "program": "dft"}, "notes": ["The cut breaks 7.5 Ga–As (2.45 to 2.46 Å) and 3.0 Cd–S (2.56 Å) bonds per nm², for the two new faces together.", "The slab's two sides differ, so its energy and stress are their means, and any pair of numbers is in the order of the terminations.", "The slab is bare and stoichiometric. A learned potential (PET-OMat) chose its cut."], "caution": "Some of these results are doubtful; see the notes after them.", "values": {"mean_surface_energy_J_per_m2": null, "ionisation_energy_eV": null, "electron_affinity_eV": null}, "structure": {"cell": {"a": 4.02, "c": 49.762}, "sites": [["Cd", "3a", 0, 0, 0], ["Ga", "3a", 0, 0, 0.1997], ["Ga", "3a", 0, 0, 0.4016], ["Ga", "3a", 0, 0, 0.5984], ["Ga", "3a", 0, 0, 0.8006], ["As", "3a", 0, 0, 0.0521], ["As", "3a", 0, 0, 0.2492], ["As", "3a", 0, 0, 0.4512], ["As", "3a", 0, 0, 0.8502], ["S", "3a", 0, 0, 0.6447]], "relaxed_in": "r²SCAN", "starting_structure": "a calculated one from the Materials Project", "slab": {"atoms": 100, "thickness_A": 17.4, "surface_cell": {"a": 8.04, "b": 16.75, "gamma": 96.9}}}, "ground_state": {"method": "r²SCAN", "program": "dft", "energy_above_hull_meV_per_atom": 7, "magnetic_order": "none"}, "notes_on_the_results": {"notes": ["As cut, the slab has an electric field inside, from a polar cut or from charge that passes between its sides, and it wasn't relaxed. Another termination of this face needn't have one. Such a field tilts a slab's levels, and makes its energy depend on its thickness. So its figures are unreliable, and none is given as a value.", "The remaining notes are on the crystal's structure and ground state.", "At its size, the gap in r²SCAN is typically 20 to 40% too narrow, by our tests, and can be under half the real one."], "on_the_method": {"known_error": "None applies, since it gives no value."}}, "run_times": {"this_property": ["The learned potential PET-OMat, first guess at the structure, which DFT may not use (10 atoms): 10 s on 4 vCPUs (AMD EPYC).", "The learned potential PET-OMat, screening and relaxations of candidate slabs, 4 runs (at most 128 atoms): from 35 s (1 face) to 8.2 min (14 faces) on 16 vCPUs, summing to 11 min.", "r²SCAN relaxation in a fixed cell, 4 runs (cell with vacuum): from 85 s (60 atoms, 6 k-points, 5 steps) to 5.8 min (90 atoms, 6 k-points, 5 steps) on 16 vCPUs (AMD EPYC), summing to 14 min.", "r²SCAN single point, 17 runs: from 26 s (20 atoms, 80 k-points) to 9.1 min (100 atoms, 28 k-points, cell with vacuum) on 16 vCPUs (AMD EPYC), summing to 46 min.", "r²SCAN single point, 2 runs (10 atoms): 39 s (119 k-points) and 56 s (170 k-points) on 4 vCPUs (AMD EPYC).", "r²SCAN single point with band energies, 2 runs (90 atoms, cell with vacuum): 5.0 min (7 k-points, bands at 15 k-points) and 6.3 min (10 k-points, bands at 17 k-points) on 16 vCPUs (AMD EPYC).", "r²SCAN single point with band energies (10 atoms, 100 k-points, bands at 1 k-point): 14 s on 4 vCPUs (AMD EPYC).", "HSE06 single point (10 atoms, 100 k-points): 33 s on 16 vCPUs (AMD EPYC).", "HSE06 single point (60 atoms, 3 k-points, cell with vacuum): 74 min on 16 vCPUs (AMD EPYC).", "HSE06 single point (60 atoms, 4 k-points, cell with vacuum): 39 min on 32 vCPUs (AMD EPYC).", "Together these used 63 vCPU-hours.", "These runs were for 5 cuts of its faces together."]}}